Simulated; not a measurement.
{"title": "A matched pair for the selective deposition of Ru: Ru(tmm)(CO)₃, with pyridine as the inhibitor, on TiN(100) and on SiO₂", "precursor": "Ru(tmm)(CO)₃ [tricarbonyl(trimethylenemethane)ruthenium]", "inhibitor": "pyridine", "co-reactant": "H₂ [hydrogen]", "series": ["Selective deposition: Ru(tmm)(CO)₃ [tricarbonyl(trimethylenemethane)ruthenium], after pyridine, on two surfaces. The first is each member in turn, and the second is amorphous SiO₂ with 4.1 OH per nm²", "Selective deposition: each precursor, after pyridine, on two surfaces. The first is bare TiN(100), and the second is amorphous SiO₂ with 4.1 OH per nm²", "Selective deposition: Ru(tmm)(CO)₃ [tricarbonyl(trimethylenemethane)ruthenium], after each inhibitor, on two surfaces. The first is bare TiN(100), and the second is amorphous SiO₂ with 4.1 OH per nm²"], "method": "Plane-wave PAW DFT, on periodic slabs. Learned potentials quenched any glass and proposed the poses and paths, and r²SCAN+rVV10 refined the lowest, so it gives the structures, bond lengths and charges. The other functionals' energies are single points on those structures, with hybrids only where the slab has a gap. A lower pose or path may exist, and only a few sorts of first reaction were searched. On a layer those were up to three sorts at what is left of the surface, and one attack on the inhibitor.", "known_errors": "Such calculations failed our test of whether they predict a measured selectivity. A kinetic rule, which we fixed beforehand, turned their energies into a call of growth on one surface, on the other, or with no selectivity. It was right for 22 of 50 published cases (44%), where always saying “no selectivity” is right for 25. Of the 25 selective cases it got 6 and had 3 backwards, and it called 9 of the other 25 selective. Where all the functionals agreed it was right for 19 of 38. On 24 further cases it got 11, as does that same guess. This tests the slabs, the energies and that rule together, and says nothing of any one energy's accuracy. The simpler comparisons of rates that are given here weren't tested themselves, and neither they nor the methods' agreement should be read as a forecast of whether or where a film grows. Each surface is one small, ideal patch, which is taken to stay as it is. A rate is that of the most reactive site that was found, however scarce, so a face with few such sites can seem as reactive as one with many. Steps, grain boundaries, dirt, later reactions, the precursor's decomposition in the gas and the growth of nuclei are left out, so a ratio of first steps' rates isn't a film's selectivity. This method's transition states missed our check against measurements: r²SCAN+rVV10 put 18 of 19, mostly of small molecules on silicon and metals, lower against the gas than experiments do, and was off by 0.38 eV on average (76% of their mean size, or 3.7 decades in a rate at 250 °C), and rev-vdW-DF2 by 0.30 eV (59%). A second check judged r²SCAN+rVV10's mean errors by pass marks that we fixed beforehand. Its measurements are mostly of small molecules, and its desorptions mostly of weakly bound ones, near 200 K. The 55 free-energy barriers to desorption from metals were 22% off, mostly too high, which passes, but is no better than guessing one value for all (rev-vdW-DF2 was 30% off, mostly too low, and misses). Without Au and Ag r²SCAN+rVV10's error is 32%, which would miss. The 31 on bare oxides and graphite were 18% off, which passes (rev-vdW-DF2 was 29% off, and misses). The 20 prefactors of desorption were 1.5 decades off, mostly too high, which only just passes, but is no better than guessing one value for all. The 16 free-energy barriers to a first reaction on metals were 26% off, mostly too low, which misses (rev-vdW-DF2 was 26% off, mostly too low, and misses). The 14 free-energy barriers to a layer's decomposition on metals were 51% off, mostly too high, which misses, and is no better than guessing one value for all (rev-vdW-DF2 was 50% off, and misses). The worst was four times too high, in a perfect layer that left its fragments no free site, and 3 more layers gave no value. The 10 chances that a precursor reacts at a collision were 4.2 decades off, too high in 8, which misses, and is no better than guessing one value for all (rev-vdW-DF2 was 4.0 decades off, too high in 8, and misses). About half of those references are our estimates from the dose that saturates a face, whereas the calculation is for its best site. The 12 chances that H₂ or CH₄ reacts at a collision with a metal were 1.6 decades off, too high in 12, which passes (rev-vdW-DF2 was 1.0 decades off, too high in 10, and passes). The 43 full layers' densities were 27% off, which misses. On metals the outcome was right for 42 of 43 molecules that react on heating, and 18 of 27 that leave whole, which misses. Another 5 of its slowest cases hadn't ended. No rate was checked for a precursor of Mo, Ru or Hf, on a native oxide, or for any precursor on a layer. The SiO₂ slab isn't in its lowest form. The values here count from the slab as it was prepared, unless they say otherwise.", "definitions": "Energies are electronic ones, in eV, with no zero-point term. A binding energy, a top and a reaction energy count from the surface and the molecule apart, and are negative where they lie lower. A reaction's top is its highest saddle, or what stands in for one, and its products may lie higher still. Its barrier is that top above the whole molecule's bound state, as it's given. No barrier was searched between that state and the gas or a path's start, so the desorption barrier is taken as the binding's size. A reaction's values are those of the site where its path was followed, and its product may lie lower at another. A table of the fastest reaction's rates takes each method's own fastest at each temperature. But on a layer each reaction's way in from the gas was followed too, and gives the top where it's the harder step. A layer's loss counts from the intact layer, with any co-reactant apart. It's that of one of the better-held molecules, so a weaker one may go sooner, and the last ones later. A method that has no value for it is given r²SCAN+rVV10's in the fates. Those and the uptakes are a freshly dosed layer's, before any co-reactant. A star marks what is bound to the surface, and ·H a molecule or ligand that has taken up a hydrogen.", "rates": {"about": "Rates are by transition-state theory, from each named method's energies on r²SCAN+rVV10's structures, with a value for each temperature. The spread is the range of the methods' logarithms. rev-vdW-DF2 and optB88-vdW are close kin, so their agreement shows little. Gases are ideal, with their translation, rigid rotation, symmetry number and spin. Calculated vibrations are r²SCAN+rVV10's harmonic ones, of the whole molecule and of the surface's light atoms that it engages. A small imaginary one counts as real, and any under 50 cm⁻¹ is raised to that. Estimated vibrations come from a rule of ours, which turns a gas's rigid motions into soft vibrations and is fitted to calculated ones, so their prefactors are only typical ones. On 919 calculated states, most of them outside that fit, it misses the free energy's thermal part by 12% on average (about 13-fold in a rate at 280 °C), and by far more with bulky ligands, so it's shifted to match a like calculated state where there is one. For a bulky precursor that is bonded or reacting on an insulator's layer, that shift instead comes from fits of ours to how tightly its structure is held, made on about 4,000 calculated states. With each face left out in turn, they miss those states' thermal part by 5% on average (about threefold in a rate at 250 °C). They're less sure in the most crowded states, and at a top that is no saddle. On a conductor's layer the same fits are used, and are less sure, since they were made on insulators. They're corrected there by half of their mean miss on the clean face, for that precursor or else for others. Every site is taken to cover 0.2 nm², to match the calculated one, to ignore its neighbours and to trap each molecule that strikes it while it's empty. Desorption follows from that by detailed balance. “At once” marks a constant over kT/h, about 10¹³ s⁻¹, where this theory fails and no spread is given. A reaction's rate is how fast an unreacted site is converted for good, if that were its only reaction. A product can fall back until its by-product leaves, or until a further step uses it up, which is assumed to take a second. Only the time that a site spends unreacted is counted, so a rate can exceed that step's. A layer's group that leaves as a molecule counts as lost only once it's in the gas. An H atom that splits off an arriving molecule on a metal is assumed not to return. The rate includes the wait for a molecule, so it can't exceed the collisions, and methods that all reach that limit may still differ on the barrier. Tunnelling, other conformers and a weakly bound molecule's free gliding are left out, so the spread isn't the whole error. These are single steps on an ideal face, and not rates of growth.", "celsius": [150, 250, 350], "pressures_Pa": {"precursor": 10, "inhibitor": 100, "co-reactant": 100}}, "surfaces": {"TiN(100)": {"is": "bare TiN(100)", "work_function_eV": {"r²SCAN+rVV10": 2.79}}, "SiO₂": {"is": "amorphous SiO₂ with 4.1 OH per nm²", "note": "This is one patch of 1.5 nm² of one glass, whose sites differ from each other and from other patches'. It has strained small rings, and hollows about 5 Å deep.", "its_form_here": "These are the values of another form of the surface, 0.02 eV below the prepared one in r²SCAN+rVV10, to which it relaxed once a molecule was taken off.", "slab's_band_edges_from_the_vacuum_eV": {"r²SCAN+rVV10": {"highest_filled": -7.92, "lowest_empty": -1.73}, "HSE06-D3(BJ)": {"highest_filled": -8.86, "lowest_empty": -1.55}}}}, "precursor_on_the_clean_surfaces": {"TiN(100)": {"cell": "1.16 nm², 104 atoms before the gas, 3×3 k-points and 540 eV", "whole_molecule": {"held_by": "2 bonds between its C and the face's Ti and 3 bonds between its O and the face's Ti", "shortest_distances_Å": {"its C to the face's Ti": 2.13, "its O to the face's Ti": 2.13}, "its_most_stretched_bond": "C–O, by 8%", "bader_charge_of_the_bound_molecule_e": -1.15, "binding_energy_eV": {"r²SCAN+rVV10": -1.53, "rev-vdW-DF2": -1.04, "optB88-vdW": -1.26, "spread": "0.49 eV (32%)"}, "vibrations": "calculated", "desorption": {"log10_prefactor_per_second_at_250_C": 19.3, "log10_rate_constant_per_second": {"r²SCAN+rVV10": [1.7, 5.1, 7.4], "rev-vdW-DF2": [7.6, 9.9, 11.4], "optB88-vdW": [5.0, 7.8, 9.6], "spread": [5.9, 4.8, 4.0]}}}, "fastest_reaction_by_r²SCAN+rVV10_at_250_C": {"equation": "Ru(tmm)(CO)₃ → Ru(tmm)(CO)₂* + CO*", "doubts": ["Some of these results are doubtful; see the notes after them."], "sort": "scission of its Ru–CO bond", "lengths_at_its_top_Å": {"Ru–C, parting": 2.74}, "bader_charge_of_the_gas's_atoms_at_its_end_e": -1.15, "barrier_eV": {"r²SCAN+rVV10": 0.76, "rev-vdW-DF2": 0.74, "optB88-vdW": 0.69, "spread": "0.07 eV (9%)"}, "top_eV": {"r²SCAN+rVV10": -0.77, "rev-vdW-DF2": -0.3, "optB88-vdW": -0.57, "spread": "0.47 eV (61%)"}, "reaction_energy_eV": {"r²SCAN+rVV10": -1.75, "rev-vdW-DF2": -1.32, "optB88-vdW": -1.57, "spread": "0.43 eV (25%)"}, "vibrations": "calculated", "log10_prefactor_per_second_at_250_C": 13.1, "notes_on_the_results": {"doubts": ["By r²SCAN+rVV10 at 250 °C its product mostly falls back, so its rate rests on the assumed further step, and would be higher if that is quicker, as when its parts move apart on the metal or one of them desorbs.", "Its reaction energy is that of a lower form of the product, to which no way was calculated."]}}, "other_reactions": [{"equation": "Ru(tmm)(CO)₃ → RuC₇H₆O₃*, with new covalent bonds", "r²SCAN+rVV10": {"reaction_energy_eV": -1.32}, "notes_on_the_results": {"doubts": ["At 250 °C its product mostly falls back."]}}, {"equation": "Ru(tmm)(CO)₃ → C₇H₅O₃Ru* + H*, by C–H scission, with the H going to the face's N", "r²SCAN+rVV10": {"top_eV": 0.39, "reaction_energy_eV": 0.11}, "notes_on_the_results": {"doubts": ["At 250 °C its product mostly falls back."]}}]}, "SiO₂": {"cell": "1.45 nm², 101 atoms before the gas, 1×1 k-points and 540 eV", "whole_molecule": {"held_by": "1 hydrogen bond between its O and the face's H", "shortest_distances_Å": {"its O to the face's H": 2.04}, "bader_charge_of_the_bound_molecule_e": 0.04, "binding_energy_eV": {"r²SCAN+rVV10": -0.86, "rev-vdW-DF2": -0.73, "optB88-vdW": -1.06, "HSE06-D3(BJ)": -0.93, "ωB97M-V": -0.89, "spread": "0.33 eV (38%)"}, "vibrations": "calculated", "desorption": {"log10_prefactor_per_second_at_250_C": 17.6, "log10_rate_constant_per_second": {"r²SCAN+rVV10": [8.8, 10.5, 11.6], "rev-vdW-DF2": [10.3, 11.7, 12.7], "optB88-vdW": [6.3, 8.5, 9.9], "HSE06-D3(BJ)": [7.9, 9.8, 11.0], "ωB97M-V": [8.4, 10.2, 11.4], "spread": [4.0, 3.2, 2.8]}}}, "fastest_reaction_by_r²SCAN+rVV10_at_250_C": {"equation": "O–H* + Ru(tmm)(CO)₃ → O–Ru(CO)₃(tmm·H)*", "doubts": ["Some of these results are doubtful; see the notes after them."], "sort": "addition of the face's O–H to its tmm ligand and its Ru", "lengths_at_its_top_Å": {"O–H, parting": 1.51, "H–C, forming": 1.3, "Ru–O, forming": 3.41}, "bader_charge_of_the_gas's_atoms_at_its_end_e": 0.73, "barrier_eV": {"r²SCAN+rVV10": 1.03, "rev-vdW-DF2": 0.96, "optB88-vdW": 0.96, "HSE06-D3(BJ)": 1.05, "ωB97M-V": 1.02, "spread": "0.09 eV (9%)"}, "top_eV": {"r²SCAN+rVV10": 0.17, "rev-vdW-DF2": 0.24, "optB88-vdW": -0.1, "HSE06-D3(BJ)": 0.12, "ωB97M-V": 0.13, "spread": "0.34 eV (200%)"}, "reaction_energy_eV": {"r²SCAN+rVV10": -1.23, "rev-vdW-DF2": -1.05, "optB88-vdW": -1.39, "HSE06-D3(BJ)": -1.19, "ωB97M-V": -1.33, "spread": "0.34 eV (28%)"}, "vibrations": "calculated", "log10_prefactor_per_second_at_250_C": 12.0, "notes_on_the_results": {"doubts": ["By r²SCAN+rVV10 at 250 °C its product mostly falls back, so its rate rests on the assumed further step, and would be higher if that is quicker.", "Its reaction energy is that of a lower form of the product, to which no way was calculated."]}}, "other_reactions": [{"equation": "Ru(tmm)(CO)₃ → Ru(tmm)(CO)₂* + CO", "doubts": ["Some of these results are doubtful; see the notes after them."], "r²SCAN+rVV10": {"reaction_energy_with_the_by_product_in_the_gas_eV": 0.93}, "notes_on_the_results": {"doubts": ["Its saddle is very loose, or another motion's."]}}]}}, "inhibitor_on_the_clean_surfaces": {"TiN(100)": {"cell": "1.16 nm², 104 atoms before the gas, 3×3 k-points and 510 eV", "whole_molecule": {"held_by": "1 bond between its N and the face's Ti and 1 bond between its C and the face's Ti", "shortest_distances_Å": {"its N to the face's Ti": 2.06, "its C to the face's Ti": 2.26}, "its_most_stretched_bond": "C–C, by 6%", "bader_charge_of_the_bound_molecule_e": -1.06, "binding_energy_eV": {"r²SCAN+rVV10": -1.34, "rev-vdW-DF2": -0.94, "optB88-vdW": -1.07, "spread": "0.40 eV (30%)"}, "vibrations": "calculated", "desorption": {"log10_prefactor_per_second_at_250_C": 18.2, "log10_rate_constant_per_second": {"r²SCAN+rVV10": [2.6, 5.6, 7.6], "rev-vdW-DF2": [7.4, 9.5, 10.9], "optB88-vdW": [5.8, 8.2, 9.8], "spread": [4.8, 3.9, 3.3]}}}, "fastest_reaction_by_r²SCAN+rVV10_at_250_C": {"equation": "pyridine → C₅H₄N* + H*, by C–H scission, on the face's metal atoms", "doubts": ["Some of these results are doubtful; see the notes after them."], "sort": "scission of one of its C–H bonds on the face's metal atoms", "lengths_at_its_top_Å": {"C–H, parting": 1.75}, "bader_charge_of_the_gas's_atoms_at_its_end_e": -1.12, "barrier_eV": {"r²SCAN+rVV10": 1.31, "rev-vdW-DF2": 1.15, "optB88-vdW": 1.15, "spread": "0.16 eV (12%)"}, "top_eV": {"r²SCAN+rVV10": -0.03, "rev-vdW-DF2": 0.21, "optB88-vdW": 0.08, "spread": "0.24 eV"}, "reaction_energy_eV": {"r²SCAN+rVV10": -0.69, "rev-vdW-DF2": -0.35, "optB88-vdW": -0.56, "spread": "0.34 eV (49%)"}, "vibrations": "calculated", "log10_prefactor_per_second_at_250_C": 14.2, "notes_on_the_results": {"doubts": ["By r²SCAN+rVV10 at 250 °C its H could return within a second, so its rate holds only if that H is carried off."]}}, "log10_rate_of_the_fastest_reaction_per_site_per_second": {"r²SCAN+rVV10": [-0.3, 2.1, 2.1], "rev-vdW-DF2": [-0.3, 0.0, 0.2], "optB88-vdW": [1.2, 1.3, 1.3], "spread": [1.5, 2.1, 1.9]}, "other_reactions": [{"equation": "pyridine → C₅H₄N* + H*, by C–H scission, with the H going to the face's N", "r²SCAN+rVV10": {"reaction_energy_eV": -0.17}, "notes_on_the_results": {"doubts": ["At 250 °C its product mostly falls back."]}}]}, "SiO₂": {"cell": "1.45 nm², 101 atoms before the gas, 1×1 k-points and 540 eV", "whole_molecule": {"held_by": "1 hydrogen bond between its N and the face's H", "shortest_distances_Å": {"its N to the face's H": 1.55}, "bader_charge_of_the_bound_molecule_e": 0.1, "binding_energy_eV": {"r²SCAN+rVV10": -1.17, "rev-vdW-DF2": -1.15, "optB88-vdW": -1.32, "HSE06-D3(BJ)": -1.28, "ωB97M-V": -1.12, "spread": "0.20 eV (17%)"}, "vibrations": "calculated", "desorption": {"log10_prefactor_per_second_at_250_C": 16.7, "log10_rate_constant_per_second": {"r²SCAN+rVV10": [3.8, 6.3, 7.9], "rev-vdW-DF2": [4.1, 6.5, 8.1], "optB88-vdW": [2.1, 4.9, 6.8], "HSE06-D3(BJ)": [2.5, 5.3, 7.1], "ωB97M-V": [4.4, 6.7, 8.3], "spread": [2.3, 1.8, 1.5]}}}, "reactions": "None was found, of the sorts that are searched."}}, "inhibitor_layers": {"TiN(100)": {"form": "a layer of C₅H₄N from pyridine, held by C–Ti and N–Ti bonds (pyridine → C₅H₄N* + ½ H₂)", "doubts": ["Some of these results are doubtful; see the notes after them."], "molecules_in_the_cell": 8, "molecules_per_nm2": 4.5, "height_Å": 5.4, "bonds_to_the_face": {"C–Ti": {"for_each_molecule": 1.0, "mean_Å": 2.22}, "N–Ti": {"for_each_molecule": 1.0, "mean_Å": 2.19}}, "share_of_the_face_hidden_from_above": 0.89, "widest_opening_from_above_Å": 1.6, "widest_opening_with_one_missing_Å": 2.1, "energy_of_adding_the_first_eV": {"r²SCAN+rVV10": -0.8, "rev-vdW-DF2": -0.61, "optB88-vdW": -0.74, "spread": "0.19 eV (24%)"}, "loss_by_H₂": {"equation": "C₅H₄N* + H₂ → pyridine + H*", "top_eV": {"r²SCAN+rVV10": 0.47, "rev-vdW-DF2": 0.5, "optB88-vdW": 0.54, "spread": "0.07 eV (15%)"}, "reaction_energy_with_the_by_product_in_the_gas_eV": {"r²SCAN+rVV10": 0.79, "rev-vdW-DF2": 0.69, "optB88-vdW": 0.88, "spread": "0.19 eV (24%)"}, "vibrations": "calculated", "log10_rate_per_molecule_per_second": {"r²SCAN+rVV10": [-2.2, -1.1, -0.3], "rev-vdW-DF2": [-2.5, -1.3, -0.6], "optB88-vdW": [-3.0, -1.7, -0.9], "spread": [0.8, 0.6, 0.6]}}, "notes_on_the_results": {"doubts": ["The program warned of the cell with 1 molecule (density in vacuum).", "The program warned of the cell with 2 molecules (density in vacuum).", "The program warned of the cell with 3 molecules (density in vacuum).", "The program warned of the cell with 4 molecules (density in vacuum).", "The program warned of the cell with 5 molecules (density in vacuum).", "The program warned of the cell with 6 molecules (density in vacuum).", "The program warned of the cell with 7 molecules (density in vacuum).", "The program warned of the cell with 8 molecules (density in vacuum).", "The program warned of the cell with 9 molecules (density in vacuum).", "The program warned of the layer with a hole (density in vacuum)."]}}, "SiO₂": {"form": "a layer of whole pyridine molecules (pyridine → pyridine*)", "doubts": ["Some of these results are doubtful; see the notes after them."], "molecules_in_the_cell": 3, "molecules_per_nm2": 2.1, "height_Å": 2.8, "hydrogen_bonds": {"the face's O–H to its N": {"for_each_molecule": 1.0, "mean_Å": 1.63}}, "share_of_the_face_hidden_from_above": 0.55, "widest_opening_from_above_Å": 5.6, "widest_opening_with_one_missing_Å": 5.7, "face's_protons_left_in_the_cell": {"O–H": 6}, "energy_of_adding_the_first_eV": {"r²SCAN+rVV10": -1.17, "rev-vdW-DF2": -1.15, "optB88-vdW": -1.32, "HSE06-D3(BJ)": -1.28, "ωB97M-V": -1.12, "spread": "0.20 eV (17%)"}, "notes_on_the_results": {"doubts": ["By r²SCAN+rVV10 this form wouldn't be taken up in 100 s at 100 Pa and then stay for a second, between 100 and 300 °C, so the layer may not form.", "The layer that we call full hides 55% of the face, not counting the face's own groups, and has an opening 5.6 Å wide. One more molecule can be added, and only our criterion on its energy stops the layer there."]}}}, "precursor_on_a_full_layer": {"TiN(100)": {"cell": "1.78 nm², with 240 atoms in the slab and its layer, 2×2 k-points and a cutoff of 540 eV", "not_searched": ["The clean face's reaction Ru(tmm)(CO)₃ → C₇H₅O₃Ru* + H*, by C–H scission, with the H going to the face's N wasn't searched here.", "The clean face's reaction Ru(tmm)(CO)₃ → RuC₇H₆O₃*, with new covalent bonds wasn't searched here."], "whole_molecule": {"held_by": "no bond or hydrogen bond, going by distances", "shortest_distances_Å": {"its C to an inhibitor's H": 2.61}, "height_of_its_Ru_above_the_undisturbed_layer's_highest_heavy_atom_Å": 3.1, "bader_charge_of_the_bound_molecule_e": -0.01, "binding_energy_eV": {"r²SCAN+rVV10": -0.42, "rev-vdW-DF2": -0.33, "optB88-vdW": -0.54, "spread": "0.21 eV (50%)"}, "vibrations": "estimated", "desorption": {"log10_rate_constant_per_second": {"r²SCAN+rVV10": ["at once", "at once", "at once"], "rev-vdW-DF2": ["at once", "at once", "at once"], "optB88-vdW": [12.5, "at once", "at once"]}}}, "fastest_reaction_by_r²SCAN+rVV10_at_250_C": {"equation": "Ru(tmm)(CO)₃ → Ru(tmm)(CO)₂* + CO*", "doubts": ["Some of these results are doubtful; see the notes after them."], "sort": "scission of its Ru–CO bond", "lengths_at_its_top_Å": {"Ru–C, parting": 3.04}, "barrier_eV": {"r²SCAN+rVV10": 1.84, "rev-vdW-DF2": 1.8, "optB88-vdW": 1.72, "spread": "0.12 eV (7%)"}, "reaction_energy_eV": {"r²SCAN+rVV10": 1.05, "rev-vdW-DF2": 1.11, "optB88-vdW": 0.84, "spread": "0.27 eV (26%)"}, "vibrations": "estimated", "log10_prefactor_per_second_at_250_C": 13.4, "notes_on_the_results": {"doubts": ["By r²SCAN+rVV10 at 250 °C its product mostly falls back, so its rate rests on the assumed further step, and would be higher if that is quicker.", "Its saddle wasn't followed down to the reactants and the products."]}}}, "SiO₂": "It wasn't calculated, since this layer isn't shown to stay at any of these temperatures, by any of the methods."}, "precursor_on_a_layer_with_one_molecule_missing": {"TiN(100)": {"cell": "1.78 nm², with 230 atoms in the slab and its layer, 2×2 k-points and a cutoff of 540 eV", "not_searched": ["The clean face's reaction Ru(tmm)(CO)₃ → C₇H₅O₃Ru* + H*, by C–H scission, with the H going to the face's N wasn't searched here.", "The clean face's reaction Ru(tmm)(CO)₃ → RuC₇H₆O₃*, with new covalent bonds wasn't searched here."], "whole_molecule": {"held_by": "no bond or hydrogen bond, going by distances", "shortest_distances_Å": {"its C to an inhibitor's H": 2.68}, "height_of_its_Ru_above_the_undisturbed_layer's_highest_heavy_atom_Å": 2.9, "bader_charge_of_the_bound_molecule_e": -0.02, "binding_energy_eV": {"r²SCAN+rVV10": -0.48, "rev-vdW-DF2": -0.39, "optB88-vdW": -0.6, "spread": "0.21 eV (44%)"}, "vibrations": "estimated", "desorption": {"log10_rate_constant_per_second": {"r²SCAN+rVV10": ["at once", "at once", "at once"], "rev-vdW-DF2": ["at once", "at once", "at once"], "optB88-vdW": [11.7, 12.9, "at once"]}}}, "fastest_reaction_by_r²SCAN+rVV10_at_250_C": {"equation": "Ru(tmm)(CO)₃ → Ru(tmm)(CO)₂* + CO*", "doubts": ["Some of these results are doubtful; see the notes after them."], "sort": "scission of its Ru–CO bond", "lengths_at_its_top_Å": {"Ru–C, parting": 2.82}, "barrier_eV": {"r²SCAN+rVV10": 1.88, "rev-vdW-DF2": 1.95, "optB88-vdW": 1.81, "spread": "0.14 eV (7%)"}, "reaction_energy_eV": {"r²SCAN+rVV10": 0.31, "rev-vdW-DF2": 0.47, "optB88-vdW": 0.17, "spread": "0.30 eV (97%)"}, "vibrations": "estimated", "log10_prefactor_per_second_at_250_C": 12.4, "notes_on_the_results": {"doubts": ["By r²SCAN+rVV10 at 250 °C its product mostly falls back, so its rate rests on the assumed further step, and would be higher if that is quicker, as when its parts move apart on the metal or one of them desorbs."]}}}, "SiO₂": "It wasn't calculated, since this layer isn't shown to stay at any of these temperatures, by any of the methods."}, "comparison": {"about": "These are calculated steps on ideal slabs, and no forecast of whether or where a film grows, even where the methods agree. A rule that we built on such steps called 22 of 50 published cases of selective deposition rightly (44%), where always saying “no selectivity” gets 25. What follows comes from the same states as the rates above. The precursor's uptake is how often an empty site gains it for at least a second. Where the bound molecule stays that long, every collision is assumed to count, less any that a calculated saddle before that state turns back. Otherwise it's the collisions times the chance of its likeliest reaction that leaves its central atom there. It has a range where a product can fall back or carry that atom off, or where the whole molecule, if it ignored its neighbours, would fill most sites but leaves within a second, as the further step that uses that state up takes a second or no time. Where r²SCAN+rVV10 has a by-product leave within that second, its calculated exit is the further step, and gives no range. By our own criterion the inhibitor stays where a lone molecule takes the layer's form within 100 s at 100 Pa, and then can't return to the gas within a second. A form that loses an H to a metal, or an acidic one to a bare metallic nitride's N or a metal's adsorbed O (whose hop to the metal is assumed), stays instead unless it's over 0.2 eV uphill in free energy, with that H adsorbed or gone as H₂ at 0.1 Pa, and always where we lack the H's energy. The layer is then taken to be complete, unless heat removes one of its molecules, or takes one over the top of a scission on a metal (other than a β hydrogen's), within a second, which may only thin it, and the precursor then has no rate. Nor has it where a form that wouldn't last crosses such a top, or loses one of two fragments other than H, sooner than it returns to the gas. Otherwise, where no form stays the surface is taken to be clean, though a few molecules may still break there, and where only another form does, whose layer wasn't calculated, the precursor has no rate. A layer is full by our own cut-off on what a further molecule gains, and a missing molecule's site is as it was before the inhibitor came. Further bonds, cross-links and reactions of a molecule's leftover ligands are left out, and only a few sorts of loss were searched. A form that has given off a by-product is assumed not to return, though on a hydroxylated oxide it might, by taking a neighbouring OH's proton.", "the_inhibitor's_fate": {"TiN(100)": {"note": "These leave out its decomposition, which has no calculated rate.", "r²SCAN+rVV10": ["stays unless it decomposes", "stays unless it decomposes", "stays unless it decomposes"], "rev-vdW-DF2": ["stays unless it decomposes", "stays unless it decomposes", "stays but may not fill its layer"], "optB88-vdW": ["stays unless it decomposes", "stays unless it decomposes", "stays unless it decomposes"]}, "SiO₂": {"r²SCAN+rVV10": ["doesn't stay", "doesn't stay", "doesn't stay"], "rev-vdW-DF2": ["doesn't stay", "doesn't stay", "doesn't stay"], "optB88-vdW": ["doesn't stay", "doesn't stay", "doesn't stay"], "HSE06-D3(BJ)": ["doesn't stay", "doesn't stay", "doesn't stay"], "ωB97M-V": ["doesn't stay", "doesn't stay", "doesn't stay"]}}, "log10_of_the_precursor's_uptake_on_TiN(100)_over_that_on_SiO₂": {"without the inhibitor": {"r²SCAN+rVV10": [7.6, "6.8 to 8.0", "3.2 to 9.5"], "rev-vdW-DF2": ["5.3 to 7.1", "2.6 to 7.3", "0.3 to 8.0"], "optB88-vdW": [4.2, "1.8 to 5.7", "-0.4 to 6.8"], "spread": [3.4, 5.0, 3.6]}}, "at_250_C": {"the inhibitor": "By r²SCAN+rVV10, on TiN(100) the inhibitor stays unless it decomposes, and on SiO₂ it doesn't stay. On TiN(100) the layer's form lasts only if the H that it loses is carried off. On TiN(100) H₂ removes a better-held molecule of the layer in about 10^1 s (C₅H₄N* + H₂ → pyridine + H*, +0.8 eV). What that leaves can differ from the calculated gap. On TiN(100) no rate is given for the layer's loss by heat.", "without the inhibitor": "By r²SCAN+rVV10, on TiN(100) the precursor is taken up by reacting (Ru(tmm)(CO)₃ → Ru(tmm)(CO)₂* + CO*), at about 10^3 s⁻¹, or at about 10^4 s⁻¹ if the product of another path (Ru(tmm)(CO)₃ → RuC₇H₆O₃*, with new covalent bonds), which can fall back, is used up at once. On SiO₂ the precursor is taken up by reacting (O–H* + Ru(tmm)(CO)₃ → O–Ru(CO)₃(tmm·H)*), at about 10^-4 s⁻¹. Its calculated uptake is at least tenfold faster on TiN(100) by all 3 methods."}}, "run_times": {"about": "Measured hours of all the calculations that this pair draws on, most of which other records share. A card is a GPU.", "programs": ["dft", "dft", "PET-MAD-S 1.6.0", "simple-dftd3 1.7"], "r²SCAN+rVV10": {"core_hours": 1051.81}, "rev-vdW-DF2": {"core_hours": 111.72}, "optB88-vdW": {"core_hours": 138.41}, "HSE06-D3(BJ)": {"core_hours": 1.37, "card_hours": 0.08}, "ωB97M-V": {"core_hours": 4.9, "card_hours": 0.18}, "searches, and other runs": {"core_hours": 519.7, "card_hours": 0.23}}}